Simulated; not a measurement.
{"formula": "BaGeO3", "space_group": "C2/c", "property": "point defect", "of": {"defect": "interstitial H"}, "method": {"name": "HSE06 supercell at one k-point, with the atoms held where r²SCAN left them after a search in PBEsol, and corrected for its size", "program": "VASP 6.6.1, with our DFT code for the band gap and the permittivities, and pydefect 0.10.1 for the correction", "known_error": "Hydrogen's levels were 0.09 eV from measured ones on average in eight semiconductors, though in wide gaps it came out deep where a shallow state is also seen."}, "notes": ["Charges from +1 to −1 were calculated, in a supercell of 90 atoms whose images lie 11.7 Å apart. There, at one mean-value k-point, away from Γ, VASP relaxed eleven defect structures with PBEsol, and then, with r²SCAN, the best at each charge that the defect held. A relaxation stops, often at its first step in the second functional, once it is predicted to gain under 4 meV more in the first or 8 meV in the second, and that gain is counted. One that runs out of steps may have up to 50 meV left. The size correction (after Kumagai and Oba) uses a static permittivity of 7.2 to 8.8 by axis.", "Only its likeliest places were calculated, so a lower one may have been missed. Only the nearest neighbours are listed, so longer bonds may be left out.", "The remaining notes are on the crystal's structure and ground state.", "The gap in r²SCAN is typically 20 to 30% too narrow, by our tests."], "caution": "Some of these results are doubtful; see the notes after them.", "values": {"host_band_gap_eV": 5.42, "stable_charges": [1, -1], "transition_levels": [{"charges": "+1/-1", "above_valence_band_eV": 4.13, "below_conduction_band_eV": 1.29}]}, "structure": {"cell": {"a": 13.221, "b": 7.651, "c": 11.681, "beta": 111.69}, "sites": [["Ba", "4c", 0.25, 0.25, 0], ["Ba", "8f", 0.0869, 0.2404, 0.4993], ["Ge", "4e", 0, 0.8319, 0.25], ["Ge", "8f", 0.1243, 0.4577, 0.2468], ["O", "4e", 0, 0.3635, 0.25], ["O", "8f", 0.0479, 0.069, 0.8919], ["O", "8f", 0.1093, 0.3078, 0.7484], ["O", "8f", 0.1253, 0.409, 0.1037], ["O", "8f", 0.2212, 0.4085, 0.3885]], "relaxed_in": "r²SCAN", "starting_structure": "a calculated one from the Alexandria database"}, "ground_state": {"method": "r²SCAN", "program": "our DFT code", "energy_above_hull_meV_per_atom": 0, "magnetic_order": "none"}, "notes_on_the_results": {"notes": ["VASP then ran HSE06 on four of the defect's structures and on the perfect cell, with the atoms held. Those are the states that were stable in r²SCAN or might become so, and the hybrid hasn't tested any other charge. The valence-band top is the perfect cell's highest level, moved by r²SCAN's step from its k-point to the true top, and the gap of 5.4 eV is HSE06's by our DFT code.", "As the Fermi level rises through the gap, the defect's charge goes from +1 to −1. (+1/−1) lies 4.13 eV above the valence-band top and 1.29 eV below the conduction-band bottom. It takes more than one electron at once (negative U), and there the charge 0 lies 1.02 eV higher.", "Counting from the valence-band top, the study from r²SCAN's energies, in the same gap, has (+1/−1) at 3.97 eV.", "At a charge of +1, it has 1 O at 1.00 Å, and one O atom has moved 0.8 Å towards it. At a charge of −1, it has 1 Ge at 1.65 Å.", "HSE06 often makes so wide a gap too narrow, by a few tenths of an eV or, in the widest, by over 2 eV, so levels may lie further from one edge or both than is given, and one just inside the true gap may be missed."]}, "run_times": {"this_property": ["Our DFT code, r²SCAN single point (30 atoms, 18 k-points): 13 s on 4 vCPUs (AMD EPYC).", "Our DFT code, HSE06 single point with band energies (30 atoms, 15 k-points, bands at 1 k-point): 3.1 min on 16 vCPUs (AMD EPYC).", "Our DFT code, r²SCAN single point with band energies (30 atoms, 42 k-points, bands at 4 k-points): 9 s on 16 vCPUs (AMD EPYC).", "Our DFT code, r²SCAN DFPT Γ-point phonons, permittivity and Born charges with their ground state (30 atoms, 18 k-points, further k-points of its own for the field's response): 1.8 min on 16 vCPUs (AMD EPYC).", "pydefect, finite-size charge corrections, 17 runs: 2 to 4 s each on 4 vCPUs (AMD EPYC), summing to 44 s.", "Its runs, timed or not, include those on the perfect crystal, and the semilocal search for the defect's structures."]}}